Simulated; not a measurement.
{"formula": "La3Mg2Ga", "space_group": "P-3m1", "property": "plasma frequency and Fermi velocity", "method": {"name": "r²SCAN", "program": "The DFT code and BoltzTraP2 26.3.1", "known_error": "In our tests on 28 metals, its plasma frequencies missed the measured ones by 13% in the median and were mostly too high, most of all in the magnets Fe and FeSn, at 1.7 and 2.6 times the measured."}, "notes": ["BoltzTraP2 interpolated the bands from 131 irreducible k-points. The sums over the Fermi surface are at 300 K, without spin–orbit coupling. The plasma frequency is Drude's, unscreened. All electrons are taken to have one mean free path λ, which isn't calculated. Correlations that make electrons heavier are left out."], "caution": "The crystal's structure or ground state is in some doubt; see the notes after the results.", "structure": {"cell": {"a": 5.511, "c": 6.744}, "sites": [["La", "1a", 0, 0, 0], ["La", "2d", "1/3", "2/3", 0.3529], ["Mg", "2d", "1/3", "2/3", 0.8566], ["Ga", "1b", 0, 0, 0.5]], "relaxed_in": "r²SCAN", "starting_structure": "a guess, made by putting other elements into a known structure and scaling its cell"}, "values": {"plasma_frequency_eV": 2.92, "rms_fermi_velocity_1e5_m_per_s": 3.12, "resistivity_times_mean_free_path_1e-16_ohm_m2": 19.1, "lowest_plasma_frequency_eV": 2.9, "highest_plasma_frequency_eV": 2.93, "resistivity_times_mean_free_path_along_best_axis_1e-16_ohm_m2": 18.9, "resistivity_times_mean_free_path_along_worst_axis_1e-16_ohm_m2": 19.5}, "ground_state": {"method": "r²SCAN", "program": "dft", "energy_above_hull_meV_per_atom": 43, "magnetic_order": "none"}, "notes_on_the_results": {"notes": ["The plasma frequency is 2.93 eV in the ab plane and 2.90 along c, with a root mean square of 2.92. On their own k-mesh, these sums have 0.99 states per eV and atom at the Fermi level.", "The resistivity times λ is 18.9 × 10⁻¹⁶ Ω m² in the ab plane and 19.5 along c, with a harmonic mean of 19.1.", "The remaining notes are on the crystal's structure and ground state.", "Another structure of this formula, one from Alexandria in space group Cmmm, lies 11 meV per atom below the crystal."]}, "run_times": {"this_property": ["r²SCAN single point with band energies, 2 runs (6 atoms, 288 k-points): 20 s (bands at 60 k-points) and 29 s (bands at 131 k-points) on 4 vCPUs (Intel Xeon).", "r²SCAN single point with band energies (6 atoms, 288 k-points, bands at 320 k-points): 13 s on 16 vCPUs (Intel Xeon).", "BoltzTraP2, band interpolation and Boltzmann transport, 2 runs (6 atoms, 5 bands): 3 s (60 irreducible k-points) and 3 s (131 irreducible k-points) on 4 vCPUs (AMD EPYC).", "Together these used 7.1 vCPU-minutes."]}}